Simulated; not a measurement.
{"material": "amorphous Ga₄₂Ge₃₀W₂₀In₈ oxide", "nominal_atomic_percent": {"Ga": 14.24, "Ge": 10.17, "In": 2.71, "O": 66.1, "W": 6.78}, "how_its_cells_were_made": "The learned potential PET-MAD-S 1.6 cooled 6 melts of about 102 atoms (starting temperature 3200 to 3600 K) at 70 to 79 K/ps, with its pressure corrected to DFT's, to 45% of their starting temperature, and then to 300 K in a few ps. VASP, in r²SCAN+rVV10 without spin, then relaxed each glass's atoms and volume at 0 K. Springs kept the hot anions from pairing. So fast a quench leaves more disorder than a real glass has, and the composition may really crystallise or unmix.", "cell": "Number 3 of 5. One cell's values scatter about the glass's.", "atoms_in_the_cell": {"Ga": 15, "Ge": 10, "In": 3, "O": 68, "W": 7}, "structure": {"method": "A learned potential's quench, last relaxed in r²SCAN+rVV10 by our DFT code.", "cubic_cell_side_angstrom": 11.411, "positions_angstrom": {"Ga": [[8.72, 0.81, 3.33], [6.52, 8.33, 3.65], [4.66, 2.71, 1.33], [10.83, 8.97, 11.21], [6.65, 4.73, 0.86], [4.95, 4.36, 7.29], [7.8, 2.43, 10.86], [4.25, 5.79, 2.8], [1.89, 10.33, 4.17], [3.96, 0.28, 10.87], [3.26, 3.32, 9.85], [10.24, 0.7, 0.21], [4.95, 8.95, 9.24], [2.78, 6.87, 8.05], [1.93, 2.78, 7.41]], "Ge": [[10.71, 8.86, 7.76], [11.12, 5.93, 6.1], [8.3, 8.49, 9.88], [8.74, 5.29, 9.42], [2.48, 4.92, 5.37], [0.45, 5.0, 8.98], [10.24, 10.29, 5.01], [5.62, 11.36, 2.3], [4.84, 5.81, 10.11], [9.21, 9.41, 2.12]], "In": [[7.42, 9.62, 6.78], [6.91, 11.03, 10.25], [5.86, 8.27, 0.97]], "O": [[8.89, 2.66, 3.33], [6.95, 0.22, 6.72], [0.47, 10.06, 8.24], [4.02, 7.56, 4.89], [11.28, 7.51, 6.87], [3.69, 4.83, 4.19], [6.98, 0.37, 3.27], [1.15, 8.15, 11.36], [8.56, 5.14, 7.71], [2.28, 0.46, 9.81], [10.69, 8.65, 1.62], [5.05, 4.44, 1.84], [1.98, 3.3, 5.71], [6.23, 5.48, 6.3], [2.62, 2.86, 1.7], [5.25, 9.68, 2.59], [7.53, 7.08, 4.65], [5.88, 6.25, 0.04], [5.47, 8.95, 7.49], [8.53, 0.76, 10.86], [9.57, 5.67, 5.36], [3.69, 2.99, 8.07], [9.57, 2.73, 0.6], [5.98, 2.94, 6.64], [1.38, 6.46, 9.07], [1.12, 5.98, 5.06], [9.44, 11.22, 1.87], [9.75, 0.51, 4.8], [2.08, 9.26, 2.66], [4.08, 2.14, 10.98], [11.24, 10.7, 10.76], [9.24, 9.35, 3.94], [6.07, 9.28, 5.18], [10.97, 4.45, 2.47], [5.67, 11.37, 0.5], [4.79, 10.75, 9.52], [8.71, 2.34, 7.39], [2.98, 8.46, 7.21], [0.35, 1.29, 1.27], [0.05, 4.68, 7.29], [6.56, 2.83, 0.76], [8.21, 5.11, 1.77], [8.05, 6.78, 9.99], [2.78, 6.6, 1.86], [8.89, 9.27, 11.34], [4.42, 1.24, 2.46], [7.98, 9.89, 8.81], [3.36, 5.48, 6.91], [3.41, 10.33, 5.2], [0.49, 9.83, 5.14], [11.01, 1.51, 9.88], [3.48, 4.92, 10.67], [1.45, 3.54, 9.19], [4.13, 7.29, 9.35], [10.43, 5.11, 9.95], [9.62, 9.76, 6.64], [8.0, 7.62, 7.21], [5.54, 7.07, 2.67], [1.8, 0.65, 3.59], [5.64, 4.93, 8.89], [1.0, 1.22, 7.58], [7.62, 8.65, 2.13], [6.42, 8.8, 10.44], [10.14, 8.31, 9.34], [6.7, 1.67, 9.3], [2.74, 11.32, 0.86], [7.83, 4.21, 10.43], [3.83, 8.71, 0.33]], "W": [[4.26, 8.91, 5.92], [2.02, 1.21, 1.89], [7.87, 6.18, 6.17], [0.67, 0.31, 9.13], [9.45, 3.79, 2.05], [7.09, 1.81, 7.5], [2.38, 8.21, 1.23]]}}, "density": {"method": "The volume that VASP's r²SCAN+rVV10 gave after the learned potential's quench.", "known_error": "It was 4% from the measured density (root mean square) in 45 oxide glasses and dense films.", "g_per_cm3": 5.02}, "thermal_conductivity": {"method": "Calculated by the harmonic theory of Allen and Feldman, in r²SCAN+rVV10 without spin, by our plane-wave PAW DFT code. That relaxed the cell's atoms again at its volume, to 0.003 eV/Å, and found its force constants by perturbation theory, at 500 eV and Γ. They were interpolated to 4×4×4 wavevectors, with the long-ranged forces of the Born charges. A mode's diffusivity sums its couplings to the others by the heat flux, and we gave that sum's delta function a Gaussian's standard deviation of 1 meV, which is four spacings of the lower half of the modes. The modes have Bose–Einstein statistics, and the structure is frozen at every temperature. Anharmonicity, the long free paths of sound waves, any electrons' heat and a film's interfaces are left out.", "known_error": "It usually reads low, and it failed its check on films. For about 55 bulk oxide glasses at room temperature, it gave a median 0.8 of the measured value, and 0.65 to 1.1 for eight in ten. About a quarter of those were measured as diffusivities, which we multiplied by our own heat capacities. For 19 oxide and nitride films the median was 0.8 too, but that range was 0.5 to 1.6, and it predicted the changes between one laboratory's films no better than assuming none. In–Zn and In–Ga–Zn oxides read 0.45 to 0.75, and no oxide of Hf or Zr could be checked. Other temperatures are nearly unchecked, and the cold values can be much lower still, as Si₃N₄'s was at 100 K.", "at_300_k_w_per_m_k": 0.534, "along_x_y_and_z_at_300_k_w_per_m_k": [0.604, 0.517, 0.481], "by_temperature_w_per_m_k": {"100 K": 0.325, "150 K": 0.412, "200 K": 0.467, "250 K": 0.506, "300 K": 0.534, "400 K": 0.571, "500 K": 0.594, "600 K": 0.607}}, "dielectric_response": {"method": "Perturbation theory in r²SCAN+rVV10 by our DFT code, on a shifted 2×2×2 mesh, with the ions' part from the harmonic modes at Γ. One soft mode can dominate that part in a cell.", "known_error": "These weren't themselves checked against measurements. In 356 oxide cells both constants were a median 2% above those of a method in VASP, whose static constant erred by about 25% against measured oxides. That one was 1.6 to 1.8 times too high for five of nine films with much La or Zr, and only 0.4 to 0.6 of the four highest measured constants, those of Nb₂O₅, SrTa₂O₆, LaLuO₃ and a bismuth borate.", "electronic_dielectric_constant": 3.15, "static_dielectric_constant": 8.49, "mean_born_charges_e": {"Ga": 3.08, "Ge": 3.39, "In": 3.34, "O": -1.77, "W": 4.34}}, "notes_on_the_results": {"remarks": ["One melt gave no relaxation. The relaxation stalled."]}, "run_times": ["r²SCAN+rVV10 relaxation, perturbation theory with a field and Allen–Feldman sums in our DFT code (103 atoms): 664 s on 16 vCPUs (AMD EPYC)."]}